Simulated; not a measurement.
{"formula": "Ta3Sb", "space_group": "Pm-3n", "property": "Raman spectrum", "method": {"name": "harmonic modes at Γ, from force constants by perturbation theory in r²SCAN", "program": "The DFT code, with our own scripts for the modes and their symmetries", "known_error": "In our tests on 8 metals, half of 23 measured Raman lines were met within 2.1%, but three were 13 to 15% off."}, "notes": ["The lines' areas aren't calculated.", "The k-points can move a metal's low modes far: in our tests a denser mesh raised one by half in one metal, and made a large imaginary one real in another.", "The values leave out spin–orbit coupling."], "caution": "Some of these results are doubtful; see the notes after them.", "structure": {"cell": {"a": 5.27}, "sites": [["Ta", "6c", 0.25, 0, 0.5], ["Sb", "2a", 0, 0, 0]], "relaxed_in": "r²SCAN", "starting_structure": "a measured one from the Crystallography Open Database"}, "values": {"lines_allowed_by_symmetry": 2, "strongest_line_cm-1": null, "strongest_line_percent_of_area": null, "strongest_line_efficiency_1e-9_per_cm_per_sr": null, "total_efficiency_1e-9_per_cm_per_sr": null, "lines": [{"frequency_cm-1": 118, "symmetry": "T2g", "kinetic_energy_and_motion": "Ta 100%"}, {"frequency_cm-1": 216, "symmetry": "Eg", "kinetic_energy_and_motion": "Ta 100%"}], "optical_modes_by_where_symmetry_allows_them": {"Raman": "Eg + T2g", "infrared": "2T1u", "neither Raman nor infrared": "A2g + T1g + 2T2u"}}, "ground_state": {"method": "r²SCAN", "program": "dft", "energy_above_hull_meV_per_atom": 0, "magnetic_order": "none"}, "notes_on_the_results": {"notes": ["In r²SCAN the crystal has no gap, so any laser would be in resonance.", "A separate calculation of its harmonic spectrum, by frozen waves, found no imaginary mode at its own wavevectors."]}, "run_times": {"this_property": ["r²SCAN DFPT Γ-point phonons with their ground state (8 atoms, 686 k-points): 2.9 min on 16 vCPUs (AMD EPYC)."]}}